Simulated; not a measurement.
{"material": "AlN/In₀.₀₆₂₅Al₀.₁₈₇₅Ga₀.₇₅N on AlN(0001)", "family": "junctions of wurtzite nitrides and oxides", "design": {"substrate": "AlN", "face": "0001", "first": "AlN", "second": "In0.0625Al0.1875Ga0.75N"}, "junction": "AlN/In₀.₀₆₂₅Al₀.₁₈₇₅Ga₀.₇₅N on AlN(0001)", "substrate": "AlN", "face": "0001", "method": "VASP. Each layer is strained to the substrate's lattice and relaxed in r²SCAN+rVV10. Its band edges are HSE06's, plus the shift that spin–orbit coupling gives the valence edge in r²SCAN. A superlattice of the two, relaxed in r²SCAN, lines them up. An alloy's conduction edge is the centre of its lowest unfolded valley.", "check_against_measurements": {"summary": "Against ten measured wurtzite junctions, all with GaN or ZnO as one side, changes in the barrier for holes were worse than predicting none. That comes from ScAlN on GaN, which missed a second-hand value (Jin et al., 2020, as quoted by Lonergan et al., 2026) by 0.79 eV. Our DFT code gives the same barrier within 0.01, and the cause is unchecked. Scandium was left out of these rules after that was seen. The other nine missed by 0.07 on average, where their measured barriers average only 0.11 and none is over 0.25, so they miss the bar too. Of four barriers for electrons, two came out at about half the measured value, and one at over twice it. Larger barriers are unchecked, and the gaps weren't scored.", "properties": {"barrier for electrons": {"bar": "missed, with only four measured junctions against the six needed, which were 0.18 eV off on barriers that average 0.33", "least_change_taken_as_resolved": "0.35 eV"}, "barrier for holes": {"bar": "missed, with an error in a change of 0.25 eV, or 0.09 without one junction with scandium, where predicting no change has 0.17 and the bar is half of that", "least_change_taken_as_resolved": "0.35 eV"}}, "failed": {"barrier for holes, counting one junction with scandium, which was then left out of the family": "an error in a change of 0.25 eV, against a bar of 0.09 and 0.17 for predicting no change"}}, "limits": "The atoms are at rest and the interfaces abrupt. Each layer is taken as coherent and uniform, whether or not it could be grown so. This method's gaps are mostly too small, by up to about 0.3 eV in cubic III–V compounds, 0.5 in cubic II–VI ones and 0.9 in ZnO, so it can close a narrow gap that is really open. On this polar face the layers' polarisation gives them fields. The barriers are the steps at the interfaces, without those. An alloy's small cell can split its top valence bands without any strain, which lifts its valence edge. The small cell also mixes the valleys, so the conduction edge can lie 0.3 eV above the cell's lowest level, and is then uncertain by about 0.1. The line-up is the mean over two cuts of the alloy's cell, of which the first is shown.", "definition": "A barrier is the step in energy that a carrier meets in passing from the first layer into the second, as the mean of the superlattice's two interfaces. For electrons it is the second layer's conduction edge less the first's, and for holes the first layer's valence edge less the second's.", "barriers_eV": {"HSE06": {"electrons": -1.43, "holes": -0.837}, "HSE06 with spin–orbit coupling": {"electrons": -1.43, "holes": -0.842}}, "alignment_as_calculated": "of type I, with both carriers in the second layer", "fields_along_0001_in_the_superlattices_layers_MV_per_cm": [6.1, -5.5], "first_layer": {"material": "AlN", "cell": "four atoms", "unstrained_a_by_Vegards_law_A": 3.102, "mean_strain_in_plane_percent": 0.0, "strain_along_growth_axis_percent": 0.0, "mean_tensile_stress_in_plane_GPa": 0.0, "mean_bond_lengths_A": {"Al–N": 1.888}, "band_gap_eV": {"HSE06": 5.637, "HSE06 with spin–orbit coupling": 5.636}, "HSE06_valleys_above_conduction_edge_eV": {"Γ": [-0.0], "U": [0.67, 0.67, 0.67], "K": [0.71], "M": [1.55, 1.55, 1.55]}, "r2SCAN_splitting_of_top_two_valence_bands_eV": 0.223, "structure_before_relaxing": {"cell_A": [[3.102, 0.0, 0.0], [-1.551, 2.686, 0.0], [0.0, 0.0, 4.97]], "symbols": ["Al", "N", "Al", "N"], "positions_A": [[-0.0, 1.791, 1.242], [-0.0, 1.791, 3.106], [1.551, 0.895, 3.728], [1.551, 0.895, 0.621]]}, "structure_after_relaxing": {"cell_A": [[3.102, 0.0, 0.0], [-1.551, 2.686, 0.0], [0.0, 0.0, 4.97]], "symbols": ["Al", "N", "Al", "N"], "positions_A": [[0.0, 1.791, 1.226], [-0.0, 1.791, 3.123], [1.551, 0.895, 3.711], [1.551, 0.895, 0.638]]}}, "second_layer": {"material": "In0.0625Al0.1875Ga0.75N", "cell": "one special quasirandom structure of 32 atoms", "unstrained_a_by_Vegards_law_A": 3.189, "mean_strain_in_plane_percent": -2.73, "strain_along_growth_axis_percent": 1.52, "mean_tensile_stress_in_plane_GPa": -13.2, "mean_bond_lengths_A": {"Al–N": 1.875, "Ga–N": 1.925, "In–N": 2.069}, "band_gap_eV": {"HSE06": 3.37, "HSE06 with spin–orbit coupling": 3.364}, "HSE06_valleys_above_conduction_edge_eV": {"Γ": [0.0], "U": [1.85, 1.84, 1.85], "K": [2.35], "M": [3.09, 3.09, 3.11]}, "r2SCAN_splitting_of_top_two_valence_bands_by_strain_and_the_cells_low_symmetry_eV": 0.066, "structure_before_relaxing": {"cell_A": [[6.204, 0.0, 0.0], [-3.102, 5.373, 0.0], [0.0, 0.0, 10.523]], "symbols": ["In", "N", "Ga", "N", "Ga", "N", "Ga", "N", "Ga", "N", "Ga", "N", "Al", "N", "Ga", "N", "Al", "N", "Ga", "N", "Ga", "N", "Ga", "N", "Ga", "N", "Al", "N", "Ga", "N", "Ga", "N"], "positions_A": [[-0.0, 1.791, 1.315], [-0.0, 1.791, 3.288], [1.551, 0.895, 3.946], [1.551, 0.895, 0.658], [-0.0, 1.791, 6.577], [-0.0, 1.791, 8.55], [1.551, 0.895, 9.208], [1.551, 0.895, 5.919], [-1.551, 4.477, 1.315], [-1.551, 4.477, 3.288], [-0.0, 3.582, 3.946], [-0.0, 3.582, 0.658], [-1.551, 4.477, 6.577], [-1.551, 4.477, 8.55], [-0.0, 3.582, 9.208], [-0.0, 3.582, 5.919], [3.102, 1.791, 1.315], [3.102, 1.791, 3.288], [4.653, 0.895, 3.946], [4.653, 0.895, 0.658], [3.102, 1.791, 6.577], [3.102, 1.791, 8.55], [4.653, 0.895, 9.208], [4.653, 0.895, 5.919], [1.551, 4.477, 1.315], [1.551, 4.477, 3.288], [3.102, 3.582, 3.946], [3.102, 3.582, 0.658], [1.551, 4.477, 6.577], [1.551, 4.477, 8.55], [3.102, 3.582, 9.208], [3.102, 3.582, 5.919]]}, "structure_after_relaxing": {"cell_A": [[6.204, 0.0, 0.0], [-3.102, 5.373, 0.0], [0.0, 0.0, 10.507]], "symbols": ["In", "N", "Ga", "N", "Ga", "N", "Ga", "N", "Ga", "N", "Ga", "N", "Al", "N", "Ga", "N", "Al", "N", "Ga", "N", "Ga", "N", "Ga", "N", "Ga", "N", "Al", "N", "Ga", "N", "Ga", "N"], "positions_A": [[0.004, 1.795, 1.375], [0.003, 1.795, 3.464], [1.58, 0.885, 3.997], [1.673, 0.864, 0.598], [0.001, 1.787, 6.577], [-0.002, 1.785, 8.531], [1.564, 0.879, 9.174], [1.563, 0.853, 5.938], [-1.546, 4.483, 1.324], [-1.579, 4.461, 3.284], [-0.002, 3.61, 4.012], [-0.003, 3.69, 0.568], [-1.566, 4.47, 6.563], [-1.571, 4.47, 8.447], [-0.01, 3.599, 9.155], [-0.032, 3.61, 5.951], [3.101, 1.784, 1.31], [3.099, 1.826, 3.228], [4.625, 0.888, 3.986], [4.532, 0.867, 0.609], [3.102, 1.808, 6.575], [3.101, 1.803, 8.504], [4.637, 0.888, 9.187], [4.642, 0.89, 5.916], [1.545, 4.481, 1.322], [1.579, 4.458, 3.29], [3.105, 3.576, 3.928], [3.104, 3.544, 0.666], [1.57, 4.468, 6.573], [1.566, 4.471, 8.507], [3.108, 3.581, 9.214], [3.139, 3.598, 5.831]]}}, "superlattice_before_relaxing": {"cell_A": [[6.204, 0.0, 0.0], [-3.102, 5.373, 0.0], [0.0, 0.0, 30.671]], "symbols": ["Al", "N", "Al", "N", "Al", "N", "Al", "N", "Al", "N", "Al", "N", "Al", "N", "Al", "N", "Al", "N", "Al", "N", "Al", "N", "Al", "N", "Al", "N", "Al", "N", "Al", "N", "Al", "N", "Al", "N", "Al", "N", "Al", "N", "Al", "N", "Al", "N", "Al", "N", "Al", "N", "Al", "N", "In", "N", "Ga", "N", "Ga", "N", "Ga", "N", "Ga", "N", "Ga", "N", "Al", "N", "Ga", "N", "Al", "N", "Ga", "N", "Ga", "N", "Ga", "N", "Ga", "N", "Al", "N", "Ga", "N", "Ga", "N", "In", "N", "Ga", "N", "Ga", "N", "Ga", "N", "Al", "N", "Ga", "N", "Ga", "N", "Al", "N"], "positions_A": [[-0.0, 1.791, 1.226], [-0.0, 1.791, 3.123], [1.551, 0.895, 3.711], [1.551, 0.895, 0.638], [-0.0, 1.791, 6.196], [-0.0, 1.791, 8.093], [1.551, 0.895, 8.681], [1.551, 0.895, 5.608], [-0.0, 1.791, 11.166], [-0.0, 1.791, 13.063], [1.551, 0.895, 13.651], [1.551, 0.895, 10.578], [-1.551, 4.477, 1.226], [-1.551, 4.477, 3.123], [-0.0, 3.582, 3.711], [-0.0, 3.582, 0.638], [-1.551, 4.477, 6.196], [-1.551, 4.477, 8.093], [-0.0, 3.582, 8.681], [-0.0, 3.582, 5.608], [-1.551, 4.477, 11.166], [-1.551, 4.477, 13.063], [-0.0, 3.582, 13.651], [-0.0, 3.582, 10.578], [3.102, 1.791, 1.226], [3.102, 1.791, 3.123], [4.653, 0.895, 3.711], [4.653, 0.895, 0.638], [3.102, 1.791, 6.196], [3.102, 1.791, 8.093], [4.653, 0.895, 8.681], [4.653, 0.895, 5.608], [3.102, 1.791, 11.166], [3.102, 1.791, 13.063], [4.653, 0.895, 13.651], [4.653, 0.895, 10.578], [1.551, 4.477, 1.226], [1.551, 4.477, 3.123], [3.102, 3.582, 3.711], [3.102, 3.582, 0.638], [1.551, 4.477, 6.196], [1.551, 4.477, 8.093], [3.102, 3.582, 8.681], [3.102, 3.582, 5.608], [1.551, 4.477, 11.166], [1.551, 4.477, 13.063], [3.102, 3.582, 13.651], [3.102, 3.582, 10.578], [0.004, 1.795, 16.286], [0.003, 1.795, 18.374], [1.58, 0.885, 18.908], [1.673, 0.864, 15.508], [0.001, 1.787, 21.488], [-0.002, 1.785, 23.441], [1.564, 0.879, 24.085], [1.563, 0.853, 20.848], [-1.546, 4.483, 16.234], [-1.579, 4.461, 18.194], [-0.002, 3.61, 18.923], [-0.003, 3.69, 15.479], [-1.566, 4.47, 21.473], [-1.571, 4.47, 23.358], [-0.01, 3.599, 24.066], [-0.032, 3.61, 20.861], [3.101, 1.784, 16.221], [3.099, 1.826, 18.138], [4.625, 0.888, 18.896], [4.532, 0.867, 15.52], [3.102, 1.808, 21.486], [3.101, 1.803, 23.414], [4.637, 0.888, 24.097], [4.642, 0.89, 20.826], [1.545, 4.481, 16.232], [1.579, 4.458, 18.2], [3.105, 3.576, 18.839], [3.104, 3.544, 15.577], [1.57, 4.468, 21.483], [1.566, 4.471, 23.418], [3.108, 3.581, 24.125], [3.139, 3.598, 20.742], [0.004, 1.795, 26.792], [0.003, 1.795, 28.881], [1.58, 0.885, 29.415], [1.673, 0.864, 26.015], [-1.546, 4.483, 26.741], [-1.579, 4.461, 28.701], [-0.002, 3.61, 29.43], [-0.003, 3.69, 25.986], [3.101, 1.784, 26.728], [3.099, 1.826, 28.645], [4.625, 0.888, 29.403], [4.532, 0.867, 26.027], [1.545, 4.481, 26.739], [1.579, 4.458, 28.707], [3.105, 3.576, 29.346], [3.104, 3.544, 26.083]]}, "superlattice_after_relaxing": {"cell_A": [[6.204, 0.0, 0.0], [-3.102, 5.373, 0.0], [0.0, 0.0, 30.671]], "symbols": ["Al", "N", "Al", "N", "Al", "N", "Al", "N", "Al", "N", "Al", "N", "Al", "N", "Al", "N", "Al", "N", "Al", "N", "Al", "N", "Al", "N", "Al", "N", "Al", "N", "Al", "N", "Al", "N", "Al", "N", "Al", "N", "Al", "N", "Al", "N", "Al", "N", "Al", "N", "Al", "N", "Al", "N", "In", "N", "Ga", "N", "Ga", "N", "Ga", "N", "Ga", "N", "Ga", "N", "Al", "N", "Ga", "N", "Al", "N", "Ga", "N", "Ga", "N", "Ga", "N", "Ga", "N", "Al", "N", "Ga", "N", "Ga", "N", "In", "N", "Ga", "N", "Ga", "N", "Ga", "N", "Al", "N", "Ga", "N", "Ga", "N", "Al", "N"], "positions_A": [[-0.002, 1.79, 1.229], [-0.001, 1.79, 3.119], [1.549, 0.895, 3.721], [1.562, 0.891, 0.669], [-0.0, 1.791, 6.206], [0.001, 1.791, 8.09], [1.55, 0.895, 8.69], [1.551, 0.894, 5.606], [0.001, 1.788, 11.184], [0.001, 1.788, 13.079], [1.569, 0.889, 13.65], [1.55, 0.896, 10.574], [-1.562, 4.472, 1.24], [-1.559, 4.474, 3.125], [-0.001, 3.58, 3.719], [-0.002, 3.593, 0.676], [-1.549, 4.477, 6.208], [-1.548, 4.477, 8.091], [0.001, 3.58, 8.693], [-0.0, 3.581, 5.605], [-1.555, 4.476, 11.167], [-1.559, 4.475, 13.049], [0.002, 3.598, 13.636], [0.001, 3.579, 10.579], [3.101, 1.8, 1.245], [3.101, 1.797, 3.128], [4.654, 0.895, 3.721], [4.639, 0.891, 0.668], [3.102, 1.788, 6.208], [3.102, 1.788, 8.091], [4.655, 0.895, 8.69], [4.653, 0.894, 5.606], [3.103, 1.794, 11.164], [3.104, 1.798, 13.042], [4.638, 0.888, 13.652], [4.656, 0.896, 10.574], [1.558, 4.473, 1.24], [1.557, 4.474, 3.125], [3.101, 3.582, 3.736], [3.1, 3.578, 0.576], [1.549, 4.477, 6.208], [1.55, 4.477, 8.091], [3.103, 3.581, 8.683], [3.102, 3.581, 5.616], [1.557, 4.476, 11.167], [1.562, 4.475, 13.049], [3.103, 3.578, 13.666], [3.103, 3.581, 10.562], [0.004, 1.793, 16.291], [0.005, 1.796, 18.385], [1.582, 0.886, 18.905], [1.674, 0.867, 15.52], [0.002, 1.788, 21.479], [-0.003, 1.786, 23.443], [1.563, 0.879, 24.072], [1.564, 0.854, 20.855], [-1.546, 4.483, 16.235], [-1.578, 4.462, 18.205], [-0.001, 3.612, 18.921], [0.003, 3.689, 15.496], [-1.565, 4.471, 21.466], [-1.572, 4.471, 23.357], [-0.011, 3.6, 24.054], [-0.031, 3.611, 20.868], [3.104, 1.785, 16.223], [3.102, 1.829, 18.149], [4.627, 0.89, 18.893], [4.535, 0.867, 15.524], [3.102, 1.809, 21.48], [3.1, 1.804, 23.416], [4.636, 0.889, 24.086], [4.643, 0.891, 20.832], [1.55, 4.481, 16.239], [1.582, 4.46, 18.214], [3.107, 3.577, 18.837], [3.104, 3.542, 15.573], [1.571, 4.469, 21.477], [1.565, 4.472, 23.42], [3.107, 3.582, 24.111], [3.14, 3.599, 20.748], [0.001, 1.792, 26.77], [-0.002, 1.793, 28.867], [1.579, 0.888, 29.39], [1.673, 0.862, 26.012], [-1.55, 4.483, 26.727], [-1.584, 4.461, 28.7], [-0.002, 3.61, 29.399], [-0.006, 3.691, 25.983], [3.099, 1.785, 26.713], [3.099, 1.828, 28.636], [4.621, 0.887, 29.387], [4.528, 0.866, 26.022], [1.545, 4.481, 26.72], [1.579, 4.46, 28.696], [3.099, 3.575, 29.334], [3.102, 3.544, 26.078]]}, "run_times": ["r²SCAN+rVV10 relaxation of a strained layer in VASP, 2 runs (4 to 32 atoms): 98 to 1,604 s each on 16 vCPUs (AMD EPYC, Intel Xeon).", "r²SCAN and HSE06 levels of a strained layer in VASP, 2 runs (4 to 32 atoms): 66 to 3,527 s each on 16 vCPUs (AMD EPYC).", "r²SCAN levels of a strained layer, without and with spin–orbit coupling, in VASP, 2 runs (4 to 32 atoms): 37 to 1,208 s each on 16 vCPUs (AMD EPYC, Intel Xeon).", "r²SCAN relaxation of the superlattice in VASP, 2 runs (96 atoms): 2,107 to 4,252 s each on 60 vCPUs (AMD EPYC, Intel Xeon)."]}